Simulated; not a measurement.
{"formula": "Hf2ZnGa", "space_group": "P4/mmm", "property": "Bader charges", "method": {"name": "r²SCAN, with Bader's analysis of the density", "program": "our DFT code", "known_error": "In our tests on over 100 crystals, our DFT code's and VASP's mean charges of an element differed by 0.01 e in the median, and by about 0.3 e at most, in perchlorates, where our DFT code's match a calculation with all the electrons."}, "notes": ["A Bader charge is not an oxidation state: in a salt it's usually smaller, and in an alloy it also counts how the atoms share the space.", "Our own script averages the atoms' charges, and gives any maximum of the density on a bond between two like atoms of a non-metal or metalloid to those atoms.", "Electrons between the atoms, as in an electride, count as an atom's unless the density has a maximum there.", "The values leave out spin–orbit coupling."], "values": {"mean_charges_e": {"Hf": 0.97, "Zn": -0.82, "Ga": -1.12}, "mean_basin_volumes_Å3": {"Hf": 16.5, "Zn": 17.9, "Ga": 20.4}}, "structure": {"cell": {"a": 4.287, "c": 3.885}, "sites": [["Hf", "2e", 0, 0.5, 0.5], ["Zn", "1a", 0, 0, 0], ["Ga", "1c", 0.5, 0.5, 0]], "relaxed_in": "r²SCAN", "starting_structure": "a calculated one from the Alexandria database"}, "ground_state": {"method": "r²SCAN", "program": "our DFT code", "energy_above_hull_meV_per_atom": 101, "magnetic_order": "none"}, "run_times": {"this_property": ["Our DFT code, r²SCAN single point with Bader charges (4 atoms, 2,904 k-points): 46 s on 4 vCPUs (Intel Xeon)."]}}